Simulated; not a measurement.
{"formula": "BeGeP2", "space_group": "I-42d", "property": "electric field gradients and quadrupole couplings", "method": {"name": "r²SCAN", "program": "dft", "known_error": "In our tests on 74 crystals, 83 quadrupole couplings of various elements lay typically 10% from the measured ones, and within 25% four times in five, though small ones can be far off."}, "notes": ["The gradients are for atoms at rest. Vzz is the tensor's principal value of largest size. A coupling is the size of eQVzz/h, for the isotope's tabulated quadrupole moment Q (Stone, IAEA, INDC(NDS)-0833, 2021).", "The remaining notes are on the crystal's structure and ground state.", "The gap in r²SCAN is typically 20 to 30% too narrow, by our tests."], "values": {"sites": {"Be": {"Vzz_1e21_V_per_m2": -0.02, "asymmetry": 0.0, "Vzz_axis": "along c", "isotope": "9Be", "quadrupole_coupling_size_MHz": 0.026, "highest_NQR_line_MHz": 0.013}, "Ge": {"Vzz_1e21_V_per_m2": 0.29, "asymmetry": 0.0, "isotope": "73Ge", "quadrupole_coupling_size_MHz": 1.37, "highest_NQR_line_MHz": 0.229}, "P": {"Vzz_1e21_V_per_m2": -8.67, "asymmetry": 0.69}}}, "structure": {"cell": {"a": 5.185, "c": 10.398}, "sites": [["Be", "4a", 0, 0, 0], ["Ge", "4b", 0, 0, 0.5], ["P", "8d", 0.2245, 0.25, 0.125]], "relaxed_in": "r²SCAN", "starting_structure": "a calculated one from the Materials Project"}, "ground_state": {"method": "r²SCAN", "program": "dft", "energy_above_hull_meV_per_atom": 0, "magnetic_order": "none"}, "run_times": {"this_property": ["r²SCAN single point with electric field gradients (8 atoms, 245 k-points): 6 s on 4 vCPUs (AMD EPYC)."]}}